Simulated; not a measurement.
{"formula": "Mg2NiH4", "space_group": "C2/c", "property": "lattice thermal conductivity", "of": {"temperature_K": 300}, "method": {"name": "the phonons' Boltzmann equation with three-phonon, four-phonon and isotope scattering, and wave-like tunnelling between branches, on forces from r²SCAN", "program": "The DFT code, and phono3py 4.13, with our own scripts for the force constants, the four-phonon rates and the isotopes' scattering", "known_error": "In our test of r²SCAN near 300 K on 7 crystals with such strongly damped phonons, it was typically a factor of 1.4 from the measured value, and mostly too low. None of those was a metal or a magnet, or held hydrogen. Our first tests had four-phonon rates from the quartic constants alone. With this record's method, on r²SCAN's or r²SCAN+rVV10's forces from the DFT code, 68 crystals' conductivities near 300 K lay a median of 12% above their measured values, and missed them by a factor of 1.3 on average. Most of those have no molecular ion."}, "notes": ["The crystal is taken as perfectly ordered, and any mixing of its elements on one kind of site, as in a solid solution, would usually lower the conductivity, and greatly if their masses differ widely.", "The conductivity is a mean over directions, for the perfect lattice as it is at 0 K, whether or not that survives to this temperature.", "The force constants were fitted to the forces in 70 randomly displaced supercells, with Born charges found by perturbation theory with r²SCAN.", "The strongest bonds set the cubic forces' share, which says little of a loosely held atom.", "The carriers' medians are weighted by the heat that each mode carries, and that of the free path needn't be the product of the other two. These medians follow whichever modes still carry the heat, so more scattering can raise them.", "Branches are counted from the lowest at each wavevector.", "The phonons' mesh has 150 wavevectors, and a listed mode's share of the heat is that of all its equivalent wavevectors together. The modes nearest Γ also stand for the longer waves that the mesh misses, so their shares, and those of the lowest frequencies, depend on the mesh. The four-phonon rates are sampled at random, so the lifetime and share of a mode that is scattered mostly that way can be far off.", "Tunnelling between branches is in the conductivity, and is left out of the shares of the heat and of the medians.", "Hydrogen's zero-point motion is large, and its effect on the force constants is left out. In our test, r²SCAN gave LiH 1.5 times its measured conductivity, and NaH 3 times a pressed pellet's.", "An element's sites are numbered in the order in which the structure lists them.", "Wavevectors q are in the reciprocal axes of the conventional cell.", "The remaining notes are on the crystal's structure and ground state.", "The gap in r²SCAN is typically 20 to 30% too narrow, by our tests."], "caution": "Some of these results are doubtful; see the notes after them.", "values": {"conductivity_W_per_m_K": 3.1, "conductivity_by_axis_W_per_m_K": {"a": 2.5, "b": 3.1, "c": 3.6}, "principal_conductivities_W_per_m_K": [2.5, 3.1, 3.7], "isotopically_pure_conductivity_W_per_m_K": 3.1, "conductivity_in_100_nm_grains_W_per_m_K": 2.6, "conductivity_by_axis_within_one_100_nm_grain_W_per_m_K": {"a": 2.1, "b": 2.6, "c": 3.0}, "frequency_below_which_heat_is_carried_in_100_nm_grains_cm-1": {"50%": 77, "90%": 200}, "percent_of_heat_by_the_lowest_three_branches_in_100_nm_grains": 65, "lattice_thermal_diffusivity_mm2_per_s": 1.2, "isochoric_heat_capacity_MJ_per_m3_K": 2.48, "heat_carriers": {"median_free_path_nm": 17, "median_speed_km_per_s": 3.2, "median_lifetime_ps": 5.0, "percent_of_heat_capacity_that_carries_half_the_heat": 0.8}, "frequency_below_which_heat_is_carried_cm-1": {"50%": 70, "90%": 186}, "percent_of_heat_by_frequency_cm-1": {"0 to 50": 21, "50 to 75": 36, "75 to 100": 15, "100 to 125": 7, "125 to 150": 6, "150 to 175": 4, "175 to 200": 4, "200 to 225": 3, "225 to 250": 2, "over 250": 3}, "percent_of_heat_by_branch": {"1": 19, "2": 33, "3": 19, "4": 4, "5": 3, "6": 2, "7 to 84": 20}, "modes_that_carry_the_most_heat": [{"branch": 3, "at": "q = (0, 1/5, 0)", "equivalent_wavevectors": 2, "frequency_cm-1": 70, "speed_km_per_s": 6.3, "lifetime_ps": 7.7, "percent_of_heat": 4.9}, {"branch": 2, "at": "q = (0, 1/5, 1/5)", "equivalent_wavevectors": 4, "frequency_cm-1": 61, "speed_km_per_s": 3.7, "lifetime_ps": 10, "percent_of_heat": 3.6}, {"branch": 2, "at": "q = (0, 0, 1/5)", "equivalent_wavevectors": 2, "frequency_cm-1": 45, "speed_km_per_s": 4.1, "lifetime_ps": 13, "percent_of_heat": 3.4}, {"branch": 2, "at": "q = (1/3, 1/5, 0)", "equivalent_wavevectors": 4, "frequency_cm-1": 52, "speed_km_per_s": 3.5, "lifetime_ps": 10, "percent_of_heat": 3.3}, {"branch": 2, "at": "q = (0, 1/5, 0)", "equivalent_wavevectors": 2, "frequency_cm-1": 40, "speed_km_per_s": 3.6, "lifetime_ps": 15, "percent_of_heat": 3.2}, {"branch": 3, "at": "q = (0, 0, 1/5)", "equivalent_wavevectors": 2, "frequency_cm-1": 72, "speed_km_per_s": 5.9, "lifetime_ps": 5.6, "percent_of_heat": 3.0}, {"branch": 3, "at": "q = (1/3, 0, 0)", "equivalent_wavevectors": 2, "frequency_cm-1": 53, "speed_km_per_s": 5.7, "lifetime_ps": 7.5, "percent_of_heat": 2.9}, {"branch": 2, "at": "q = (1/3, 1/5, −1/5)", "equivalent_wavevectors": 4, "frequency_cm-1": 61, "speed_km_per_s": 3.7, "lifetime_ps": 8.0, "percent_of_heat": 2.9}], "heat_capacity_weighted_anharmonic_linewidth_percent_of_frequency": 5.6, "cubic_forces_at_classical_thermal_displacements_percent_of_harmonic": 24, "four_phonon_percent_of_heat_carrying_phonons_scattering": 24, "tunnelling_percent_of_conductivity": 17}, "structure": {"cell": {"a": 14.259, "b": 6.349, "c": 6.426, "beta": 113.52}, "sites": [["Mg", "4e", 0, 0.025, 0.25], ["Mg", "4e", 0, 0.5275, 0.25], ["Mg", "8f", 0.236, 0.0129, 0.9207], ["Ni", "8f", 0.1202, 0.2301, 0.0822], ["H", "8f", 0.0116, 0.2921, 0.0554], ["H", "8f", 0.1235, 0.0106, 0.5771], ["H", "8f", 0.1385, 0.3146, 0.8776], ["H", "8f", 0.2093, 0.3059, 0.3025]], "relaxed_in": "r²SCAN", "starting_structure": "a calculated one from the Materials Project"}, "ground_state": {"method": "r²SCAN", "program": "dft", "energy_above_hull_meV_per_atom": 0, "magnetic_order": "none"}, "notes_on_the_results": {"notes": ["The isotopes' scattering is by Tamura's formula, with each atom's density of modes from our own sum over 11,904 wavevectors, in place of phono3py's widths.", "The four-phonon rates are our own sum of the golden rule. Beside the quartic constants, their amplitude has the cubic ones in second order, which cancel much of the quartic term where stiff bonds swing.", "Resonances, which the three-phonon rates already count, are subtracted from the four-phonon ones, and a rate that then falls below zero is set to zero.", "The direction of the lowest principal value lies 7° from a.", "The mean conductivity may not be converged, since in the relaxation-time approximation it changes by 16% between a coarser mesh of phonons and this one.", "The conductivity along a may not be converged, since the mesh of phonons has no more wavevectors along a than the coarser one that checks it.", "The value along b is rough, since in the relaxation-time approximation it changes by 31% between a coarser mesh of phonons and this one.", "The conductivity would be 30% higher without four-phonon scattering, and unchanged in the relaxation-time approximation.", "Our own correction for the longest sound waves, which phono3py's mesh samples poorly, gives 17% of the conductivity.", "The grains' walls are taken to scatter every phonon. The conductivity in grains includes 0.52 W/(m K) of tunnelling, which was calculated again with the walls' scattering added to the modes' widths. The values by axis within one grain include tunnelling.", "Tunnelling isn't calculated again for the mean values without four-phonon scattering and with one isotope of each element, but is held at 0.52 W/(m K).", "By the fitted force constants, the lowest optical mode at Γ is 78 cm⁻¹, with 90% of its kinetic energy on Mg (70% on Mg2 and 18% on Mg3); and the lowest mode of the waves that double the cell, at the zone-boundary point q = (1, 0, 0), is 45 cm⁻¹, with 54% of its kinetic energy on Mg (34% on Mg3 and 20% on Mg2) and 40% on Ni. A mode can be low because its atoms are heavy, so these shares needn't show which atom is held most loosely.", "At 300 K its phonons are strongly damped. Heat then also shifts their frequencies, which is left out, and can change the value by a third or more.", "A separate calculation of its harmonic spectrum, by frozen waves, found no imaginary mode at its own wavevectors."]}, "run_times": {"this_property": ["Drawing of randomly displaced supercells: 3 s on 4 vCPUs (Intel Xeon).", "r²SCAN single point, 74 runs: from 8 s (84 atoms, 6 k-points) to 33 s (140 atoms, 12 k-points) on 16 vCPUs (AMD EPYC), summing to 21 min.", "r²SCAN DFPT permittivity and Born charges with their ground state (28 atoms, 60 k-points, further k-points of its own for the field's response): 45 s on 16 vCPUs (AMD EPYC).", "phono3py and our own script, phonon Boltzmann transport with three-phonon scattering and randomly sampled four-phonon processes, after a fit of force constants to given forces (28 atoms, 150 three-phonon q-points): 14 min on 16 vCPUs (AMD EPYC).", "Together these used 9.7 vCPU-hours."]}}